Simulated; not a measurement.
{"formula": "Lu2Mn2O7", "space_group": "Fd-3m", "property": "magnetic ordering temperature, exchange couplings and magnons", "method": {"name": "r²SCAN+U (U = 1.7 eV on Mn) fit to collinear orders' energies, with a classical Monte Carlo", "program": "The DFT code and UppASD 6.0.2", "known_error": "On oxides and fluorides with a U it was mostly too low, and came within a quarter of the measured ordering temperature for 7 of 9 in our first test but only 1 of 11 in a second, where it gave 0.1 to 2 times the measured one, and it was far too high for a ferromagnetic iodide."}, "notes": ["The couplings are from the energies of collinear orders, with the relaxed crystal held. 10 runs were made, in cells of up to 44 atoms. The k-meshes have 25 to 64 points.", "The magnons are from linear spin-wave theory without anisotropy.", "The Curie–Weiss temperature is much rougher than an ordering temperature, and can have the wrong sign where couplings compete.", "A coupling's neighbours are the number of such pairs that an atom of its first site has, on average.", "With the same couplings, quantum spins S would have mean-field and Curie–Weiss temperatures (S + 1)/S times as large as these classical ones.", "With a U the couplings and magnons may still be too strong. Classical spins order too low, which can hide that in the temperature.", "The remaining notes are on the crystal's structure and ground state.", "In our tests on oxides, the gap in r²SCAN with a U missed measured ones by 0.5 eV on average, and was about as often too wide as too narrow.", "r²SCAN+U can choose the wrong magnetic order, or give one to a crystal that really has none."], "values": {"curie_temperature_K": 57, "mean_field_temperature_K": 95, "curie_weiss_temperature_K": 95, "model_keeps_the_order": true, "magnon_bandwidth_meV": 23, "spin_wave_stiffness_meV_Å2": 27, "exchange_stiffness_pJ_per_m": 0.55, "mean_spins_with_what_they_induce_μB": {"Mn": 3.0}, "chief_couplings": [{"pair": "Mn–Mn", "distance_Å": 3.47, "neighbours": 6, "J_meV": 4.42}, {"pair": "Mn–Mn", "distance_Å": 6.01, "neighbours": 12, "J_meV": -0.12}, {"pair": "Mn–Mn", "distance_Å": 6.94, "neighbours": 6, "J_meV": -0.35}, {"pair": "Mn–Mn", "distance_Å": 6.94, "neighbours": 6, "J_meV": 0.26}]}, "structure": {"origin_choice": 2, "cell": {"a": 9.811}, "sites": [["Lu", "16c", 0, 0, 0], ["Mn", "16d", 0.5, 0.5, 0.5], ["O", "8a", 0.125, 0.125, 0.125], ["O", "48f", 0.4195, 0.125, 0.125]], "relaxed_in": "r²SCAN+U (U = 1.7 eV on Mn)", "starting_structure": "a calculated one from the Materials Project"}, "measured": ["The measured Weiss temperature is 59.9 K, by magnetic susceptibility, on a powder (Karoblis et al., Inorganic Chemistry, 2023).", "A measured Weiss temperature is the intercept of a fit, and depends on the range that is fitted and on the crystal field as well as on the exchange."], "ground_state": {"method": "r²SCAN+U", "program": "dft", "energy_above_hull_meV_per_atom": 0, "magnetic_order": "ferromagnetic"}, "notes_on_the_results": {"notes": ["They are fitted to E = −Σ J e·e over pairs of unit vectors, so a positive J favours parallel spins. There are 4 couplings, out to 6.9 Å, which take in those of longer bonds. The fit misses the energies by 0.12 meV per spin, where those energies span 17 meV per spin.", "All of one atom's couplings add up to: Mn +24.6 meV.", "In the model this order is stable against every small turn, so no spiral, canting or other order lies lower."]}, "run_times": {"this_property": ["r²SCAN+U single point, 3 runs (22 atoms, 4×4×4 k-mesh, spin-polarised): 18 to 28 s each on 4 vCPUs (AMD EPYC), summing to 73 s.", "r²SCAN+U single point, 7 runs (44 atoms, spin-polarised): from 10 s (25 k-points) to 23 s (36 k-points) on 16 vCPUs (AMD EPYC), summing to 2.1 min.", "UppASD, classical Heisenberg Monte Carlo temperature scan with the model's ground state and spin waves (4 spins and 60 couplings per cell, supercells of some thousands of spins): 24 s on 16 vCPUs (AMD EPYC).", "Together these used 45 vCPU-minutes."]}}